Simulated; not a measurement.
{"formula": "Y2MnRh3Ge4", "space_group": "P-4m2", "property": "electric field gradients and quadrupole couplings", "method": {"name": "r²SCAN", "program": "dft", "known_error": "In our tests on 74 crystals, none a known magnet or with a U, 83 quadrupole couplings lay typically 10% from the measured ones, but small ones can be far off, and in four salts with nearly degenerate d orbitals Fe's Mössbauer splittings were mostly 1.6 to 3 times too large."}, "notes": ["The gradients are for atoms at rest. Vzz is the tensor's principal value of largest size. A coupling is the size of eQVzz/h, for the isotope's tabulated quadrupole moment Q (Stone, IAEA, INDC(NDS)-0833, 2021). A site's number counts its element's sites in the structure's order.", "The remaining notes are on the crystal's structure and ground state.", "r²SCAN can give a metal moments that are too large, or that the real one lacks, and can choose the wrong order."], "caution": "Some of these results are doubtful; see the notes after them.", "values": {"sites": {"Y": {"Vzz_1e21_V_per_m2": 2.99, "asymmetry": 0.26}, "Mn": {"Vzz_1e21_V_per_m2": 1.21, "asymmetry": 0.65, "Vzz_axis": "along c", "isotope": "55Mn", "quadrupole_coupling_size_MHz": 9.63, "highest_NQR_line_MHz": 2.7}, "Rh1": {"Vzz_1e21_V_per_m2": 1.06, "asymmetry": 0.19}, "Rh2": {"Vzz_1e21_V_per_m2": -1.61, "asymmetry": 0.14}, "Ge1": {"Vzz_1e21_V_per_m2": -5.39, "asymmetry": 0.16, "isotope": "73Ge", "quadrupole_coupling_size_MHz": 25.5, "highest_NQR_line_MHz": 4.25}, "Ge2": {"Vzz_1e21_V_per_m2": -5.55, "asymmetry": 0.04, "isotope": "73Ge", "quadrupole_coupling_size_MHz": 26.3, "highest_NQR_line_MHz": 4.38}, "Ge3": {"Vzz_1e21_V_per_m2": 2.38, "asymmetry": 0.59, "isotope": "73Ge", "quadrupole_coupling_size_MHz": 11.3, "highest_NQR_line_MHz": 1.82}}}, "structure": {"cell": {"a": 4.135, "c": 10.38}, "sites": [["Y", "2g", 0, 0.5, 0.2557], ["Mn", "1a", 0, 0, 0], ["Rh", "1b", 0.5, 0.5, 0], ["Rh", "2g", 0, 0.5, 0.6256], ["Ge", "1c", 0.5, 0.5, 0.5], ["Ge", "1d", 0, 0, 0.5], ["Ge", "2g", 0, 0.5, 0.8591]], "relaxed_in": "r²SCAN", "starting_structure": "a calculated one from the Alexandria database"}, "ground_state": {"method": "r²SCAN", "program": "dft", "energy_above_hull_meV_per_atom": 72, "magnetic_order": "antiferromagnetic"}, "notes_on_the_results": {"notes": ["By Löwdin's projections, Mn's d orbitals hold 5.56 electrons, and dxy + dx²−y² − (dxz + dyz)/2 − dz² is −0.03, with z along the axis of Vzz. These counts move charge from anions to cations, so they compare only between sites with like neighbours, and to about 0.03 electron. A positive imbalance makes Vzz more positive, but uneven p orbitals, which aren't counted, often outweigh it.", "At Y, Rh1, Rh2, Ge1, Ge2 and Ge3, a coarser mesh of k-points may change the gradient by up to a quarter, or by 0.04 × 10²¹ V/m² where it is small.", "The gradients are those of the magnetic state, whose order, uneven filling of the orbitals or slight distortion can give a site a gradient or an asymmetry that the structure's symmetry forbids. Where it makes a site's atoms differ, the largest is given. Vzz runs from +2.84 to +2.99 at Y and from −1.61 to −1.30 at Rh2. An NQR line leaves out the hyperfine field of that order, which would split it."]}, "run_times": {"this_property": ["r²SCAN single point with electric field gradients, 2 runs (20 atoms, spin-polarised): 68 s (240 k-points) and 2.2 min (512 k-points) on 16 vCPUs (AMD EPYC).", "r²SCAN single point (20 atoms, 240 k-points, spin-polarised): 92 s on 16 vCPUs (AMD EPYC).", "Together these used 78 vCPU-minutes."]}}